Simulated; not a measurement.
{"formula": "Ag2(NH3)(N5)2", "space_group": "P2_1/c", "property": "effective masses", "method": {"name": "r²SCAN without spin–orbit coupling or phonons, as the bare bands' conductivity masses, averaged over each edge's carriers at 300 K", "program": "The DFT code and BoltzTraP2 26.3.1"}, "notes": ["A carrier's mass is the harmonic mean over directions.", "The distance to the next band is the least at one k-point, among the states within 0.1 eV of the edge.", "A density-of-states mass gives the effective density of states at 300 K, and can lie under the conductivity mass where a band isn't parabolic.", "Coordinates of k are in the reciprocal axes of the conventional cell.", "The remaining notes are on the crystal's structure and ground state.", "The gap in r²SCAN is typically 20 to 30% too narrow, by our tests."], "caution": "Some of these results are doubtful; see the notes after them.", "structure": {"cell": {"a": 9.047, "b": 9.049, "c": 9.928, "beta": 108.55}, "sites": [["Ag", "2a", 0, 0, 0], ["Ag", "2d", 0.5, 0, 0.5], ["Ag", "4e", 0.2405, 0.1752, 0.7447], ["N", "4e", 0.003, 0.6002, 0.1849], ["N", "4e", 0.0128, 0.0408, 0.6546], ["N", "4e", 0.1287, 0.5927, 0.9069], ["N", "4e", 0.1453, 0.1358, 0.3585], ["N", "4e", 0.1881, 0.6382, 0.6078], ["N", "4e", 0.2263, 0.0164, 0.4153], ["N", "4e", 0.3934, 0.6403, 0.4084], ["N", "4e", 0.3996, 0.5378, 0.3162], ["N", "4e", 0.4203, 0.1927, 0.1715], ["N", "4e", 0.4856, 0.0699, 0.2337], ["N", "4e", 0.495, 0.236, 0.0836], ["H", "4e", 0.1512, 0.7257, 0.6533], ["H", "4e", 0.2354, 0.6775, 0.5345], ["H", "4e", 0.2739, 0.5849, 0.6837]], "relaxed_in": "r²SCAN", "starting_structure": "a measured one from the Crystallography Open Database"}, "values": {"electron_mass_mₑ": 15, "electron_masses_by_direction_mₑ": {"at 12° from c": 9.8, "along b": 16, "at 12° from the normal to the bc plane": 26}, "electron_density_of_states_mass_mₑ": 15, "effective_density_of_conduction_states_at_300_K_per_cm3": 1.5e+21, "conduction_bottom_at": "near k = (0.25, 0.25, −0.08)", "distance_to_the_next_conduction_band_eV": 0.0, "hole_mass_mₑ": 9.9, "hole_masses_by_direction_mₑ": {"at 4° from [101]": 8.4, "along b": 8.5, "at 2° from [10−1]": 15}, "hole_density_of_states_mass_mₑ": 8.7, "effective_density_of_valence_states_at_300_K_per_cm3": 6.4e+20, "valence_top_at": "zone-boundary point k = (0.5, 0, 0)", "distance_to_the_next_valence_band_eV": 0.0}, "ground_state": {"method": "r²SCAN", "program": "dft", "energy_above_hull_meV_per_atom": 390, "magnetic_order": "none"}, "notes_on_the_results": {"on_the_method": {"known_error": "We have no test on bands as narrow as its electrons' and holes', whose masses depend strongly on the functional, and whose real carriers often hop as small polarons."}}, "run_times": {"this_property": ["r²SCAN single point with band energies, 6 runs (64 atoms, 18 k-points): from 15 s (bands at 2 k-points) to 3.5 min (bands at 320 k-points) on 16 vCPUs (Intel Xeon), summing to 10 min.", "BoltzTraP2, band interpolation and Boltzmann transport (64 atoms, 18 bands, 278 irreducible k-points): 5 s on 4 vCPUs (Intel Xeon).", "Together these used 2.8 vCPU-hours."]}}